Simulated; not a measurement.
{"formula": "C18H28CuN6O10", "space_group": "P-1", "property": "Bader charges", "method": {"name": "r²SCAN+rVV10, with Bader's analysis of the density", "program": "our DFT code", "known_error": "In our tests on over 100 crystals, our DFT code's and VASP's mean charges of an element differed by 0.01 e in the median, and by about 0.3 e at most, in perchlorates, where our DFT code's match a calculation with all the electrons."}, "notes": ["Sites are numbered by element in the order of the structure's list, and are given only where an element's atoms differ by 0.05 e or more.", "A Bader charge is not an oxidation state: in a salt it's usually smaller, and in an alloy it also counts how the atoms share the space.", "Our own script averages the atoms' charges, and gives any maximum of the density on a bond between two like atoms of a non-metal or metalloid to those atoms.", "The remaining notes are on the crystal's structure and ground state.", "Without a U, the gap in r²SCAN+rVV10 of a compound with moments on an open d shell can be several times too narrow.", "r²SCAN+rVV10 can choose the wrong magnetic order, or give one to a crystal that really has none."], "caution": "The crystal's structure or ground state is in some doubt; see the notes after the results.", "values": {"mean_charges_e": {"N": -0.64, "H": 0.26, "Cu": 1.09, "C": 0.29, "O": -0.96}, "charges_of_unlike_sites_e": {"N1": 0.36, "N2": -1.14, "N3": -1.14, "H1": 0.62, "H2": 0.04, "H3": 0.04, "H4": 0.62, "H5": 0.03, "H6": 0.05, "H7": 0.44, "H8": 0.44, "H9": 0.1, "H10": 0.11, "H11": 0.11, "H12": 0.44, "H13": 0.09, "H14": 0.45, "C1": 0.2, "C2": -0.02, "C3": 1.74, "C4": 0.33, "C5": 0.33, "C6": 0.0, "C7": -0.01, "C8": 0.01, "C9": 0.0, "O1": -0.48, "O2": -1.27, "O3": -0.5, "O4": -1.28, "O5": -1.26}, "mean_basin_volumes_Å3": {"N": 10.8, "H": 4.6, "Cu": 10.3, "C": 9.4, "O": 17.0}}, "structure": {"cell": {"a": 6.043, "b": 6.921, "c": 15.521, "alpha": 99.83, "beta": 97.65, "gamma": 116.42}, "sites": [["N", "2i", 0.014, 0.2243, 0.4335], ["N", "2i", 0.2292, 0.2212, 0.1172], ["N", "2i", 0.2427, 0.1408, 0.9252], ["H", "2i", 0.2022, 0.7002, 0.0702], ["H", "2i", 0.2047, 1.0084, 0.2004], ["H", "2i", 0.2067, 0.2543, 0.2554], ["H", "2i", 0.1951, 0.657, 0.9661], ["H", "2i", 0.2194, 0.8669, 0.8359], ["H", "2i", 0.2327, 0.0785, 0.7845], ["H", "2i", 0.2199, 0.3667, 0.1218], ["H", "2i", 0.252, 0.2896, 0.9205], ["H", "2i", 0.3923, 0.747, 0.3376], ["H", "2i", 0.3848, 0.8145, 0.5017], ["H", "2i", 0.407, 0.3805, 0.5721], ["H", "2i", 0.4171, 0.2659, 0.1237], ["H", "2i", 0.4004, 0.457, 0.7351], ["H", "2i", 0.4219, 0.1696, 0.9526], ["Cu", "1a", 0, 0, 0], ["C", "2i", 0.0103, 0.2747, 0.5286], ["C", "2i", 0.004, 0.3632, 0.7077], ["C", "2i", -0.0006, 0.4162, 0.8056], ["C", "2i", 0.1354, 0.1268, 0.1916], ["C", "2i", 0.1529, -0.0103, 0.8339], ["C", "2i", 0.2186, 0.7167, 0.3586], ["C", "2i", 0.2167, 0.7581, 0.4489], ["C", "2i", 0.234, 0.352, 0.593], ["C", "2i", 0.2296, 0.3969, 0.683], ["O", "2i", 0.179, 0.8285, 0.6229], ["O", "2i", 0.213, 0.6349, 0.176], ["O", "2i", 0.2108, 0.2362, 0.4152], ["O", "2i", 0.2096, 0.5095, 0.8631], ["O", "2i", 0.2259, 0.7715, 0.0201]], "relaxed_in": "r²SCAN+rVV10", "starting_structure": "a measured one from the Crystallography Open Database"}, "ground_state": {"method": "r²SCAN+rVV10", "program": "our DFT code", "energy_above_hull_meV_per_atom": 254, "magnetic_order": "ferromagnetic", "kind_of_order_is_decided_in_this_method": false}, "notes_on_the_results": {"notes": ["The basins leave out 2% of the cell, where the density is under 0.001 electrons per bohr³.", "The remaining notes are on the crystal's structure and ground state.", "The magnetic order is undecided, since the lowest states are too close to rank with confidence."]}, "run_times": {"this_property": ["Our DFT code, r²SCAN+rVV10 single point with Bader charges (63 atoms, 96 k-points, spin-polarised): 2.2 min on 16 vCPUs (AMD EPYC)."]}}